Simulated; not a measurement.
{"formula": "Zr2TiPtN", "space_group": "P4/mmm", "property": "magnetic ground state among collinear orders", "method": {"name": "r²SCAN", "program": "dft", "known_error": "On metals with no moment on V to Ni or in an f shell in our tests, it told rightly whether a magnet has a net moment or is an antiferromagnet in 4 of 7, gave moments to 7 of 18 that have no magnetic order, and made weak magnets' moments several times too large. Its competing phases and elements may have used any of our builds. Put on one zero, their energies agreed within 0.13 meV per atom in nine of ten, but about one magnetic run in fifty ended in another state."}, "notes": ["The moments are spins alone, and a site's is that within a sphere whose radius is about 0.4 of its atom's shortest bond.", "The values with spin–orbit coupling rest on a further run, with no atom moved and the spins started along c. All the others leave it out.", "r²SCAN can give a metal moments that are too large, or that the real one lacks, and can choose the wrong order."], "caution": "Some of these results are doubtful; see the notes after them.", "structure": {"cell": {"a": 4.447, "c": 4.046}, "sites": [["Zr", "2e", 0, 0.5, 0.5], ["Ti", "1a", 0, 0, 0], ["Pt", "1c", 0.5, 0.5, 0], ["N", "1b", 0, 0, 0.5]], "relaxed_in": "r²SCAN", "starting_structure": "a calculated one from the Alexandria database"}, "values": {"magnetic_order": "ferromagnetic", "kind_of_order_is_decided_in_this_method": true, "net_moment_μB_per_formula_unit": 0.77, "magnetisation_T": 0.11, "site_moments_μB": {"Zr": 0.04, "Ti": 0.35}, "spin_polarisation_at_fermi_level_percent": -2, "with_spin_orbit": {"sizes_of_spin_moments_μB": {"Ti": 0.33}, "net_spin_moment_μB_per_formula_unit": 0.7}, "without_it_on_the_same_k_points": {"sizes_of_spin_moments_μB": {"Ti": 0.34}, "net_spin_moment_μB_per_formula_unit": 0.73}, "list_of_orders": [{"order": "parallel spins", "energy_meV_per_magnetic_atom": 0}, {"order": "spins opposed in none of the Ti–Ti pairs at 4.05 Å, half at 4.45 Å and all at 6.29 Å", "energy_meV_per_magnetic_atom": 9.1}, {"order": "spins opposed in none of the Ti–Ti pairs at 4.05 Å, half at 4.45 Å and half at 6.29 Å", "energy_meV_per_magnetic_atom": 9.3}, {"order": "spins opposed in all of the Ti–Ti pairs at 4.05 Å, all at 4.45 Å and none at 6.29 Å", "energy_meV_per_magnetic_atom": 15.0}]}, "ground_state": {"method": "r²SCAN", "program": "dft", "energy_above_hull_meV_per_atom": 87}, "notes_on_the_results": {"notes": ["By their coarse meshes of k-points, the list's energies can be several meV off.", "The polarisation is averaged over about 0.1 eV, and is negative since it favours the minority spin.", "The pairs that N bridges at over 140° are Ti–N–Ti at 4.05 Å (180°).", "This is the lowest state found from eight collinear starts. The list's distances and energies, per Ti, are from rougher runs with fewer k-points, on the structure relaxed from parallel spins. With the two compared states relaxed and with the full k-points, the best other state lies 9.7 meV per Ti higher. The list leaves out further states, from +17.6 up."]}}